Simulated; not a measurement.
{"formula": "Nb2GaC", "space_group": "P6_3/mmc", "property": "core-level shift in X-ray photoemission", "of": {"line": "C 1s", "reference": "graphite, in space group 194"}, "method": {"name": "r²SCAN without spin–orbit coupling, with a core electron lifted to the Fermi level on one atom in a supercell of 72 atoms, and the valence electrons relaxed (ΔSCF). Our own script subtracts the reference crystal's result", "program": "VASP 6.6.1", "known_error": "In our tests on 43 lines of metals it missed the measured shifts by 0.3 eV on average, and Pd's and Pt's in intermetallics were about 0.6 too high."}, "notes": ["A positive shift is a higher binding energy than the reference's. The initial-state part is from the level's depth in the ground state, and the screening part is positive where the hole is screened less well than in the reference. Satellites, vibrations and surfaces are left out.", "The level's depth is from the crystal's own cell, and the screening part from two runs of the supercell with the same settings, with the hole and without. There the hole's atom is a species of its own, and the others may have softer PAW files.", "The reference was calculated at its measured structure."], "values": {"binding_energy_from_the_fermi_level_eV": 282.98, "binding_energy_shift_eV": -1.42, "initial_state_part_eV": -0.25, "screening_part_eV": -1.17, "counted_from": "the Fermi level", "reference_counted_from": "the Fermi level"}, "structure": {"cell": {"a": 3.139, "c": 13.551}, "sites": [["Nb", "4f", "1/3", "2/3", 0.59], ["Ga", "2c", "1/3", "2/3", 0.25], ["C", "2a", 0, 0, 0]], "relaxed_in": "r²SCAN", "starting_structure": "a calculated one from the Materials Project"}, "ground_state": {"method": "r²SCAN", "program": "our DFT code", "energy_above_hull_meV_per_atom": 0, "magnetic_order": "none"}, "run_times": {"this_property": ["VASP, r²SCAN ground state with its core levels, 2 runs: 23 s (4 atoms, 7,290 k-points) and 78 s (8 atoms, 1,024 k-points) on 16 vCPUs (AMD EPYC).", "VASP, r²SCAN ΔSCF core-level binding energy from a ground state and a core-hole run, 2 runs (48 k-points): 6.3 min (96 atoms) and 22 min (72 atoms) on 16 vCPUs.", "Together these used 8.0 vCPU-hours.", "Its runs, timed or not, include those on its reference."]}}